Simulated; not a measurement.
{"formula": "Y2Cr2Co15", "space_group": "R-3m", "property": "plasma frequency and Fermi velocity", "method": {"name": "r²SCAN", "program": "The DFT code and BoltzTraP2 26.3.1", "known_error": "In our tests on 28 metals, its plasma frequencies missed the measured ones by 13% in the median and were mostly too high, most of all in the magnets Fe and FeSn, at 1.7 and 2.6 times the measured."}, "notes": ["BoltzTraP2 interpolated the bands from 2128 irreducible k-points. The sums over the Fermi surface are at 300 K, without spin–orbit coupling. The plasma frequency is Drude's, unscreened. All electrons are taken to have one mean free path λ, which isn't calculated. Correlations that make electrons heavier are left out.", "These are the figures of the magnetic order that is given, and can change much with that order.", "The remaining notes are on the crystal's structure and ground state.", "r²SCAN puts the magnetic metals Cr, Fe and Co too low in energy beside many of their compounds, so one that has been made can seem unstable, most of all where that element is among its competing phases.", "r²SCAN can give a metal moments that are too large, or that the real one lacks, and can choose the wrong order."], "structure": {"cell": {"a": 8.308, "c": 12.101}, "sites": [["Y", "6c", 0, 0, 0.341], ["Cr", "6c", 0, 0, 0.0788], ["Co", "9d", 0.5, 0, 0.5], ["Co", "18f", 0.3021, 0, 0], ["Co", "18h", 0.1657, 0.8343, 0.1743]], "relaxed_in": "r²SCAN", "starting_structure": "a calculated one from the Alexandria database"}, "values": {"plasma_frequency_eV": 2.62, "rms_fermi_velocity_1e5_m_per_s": 2.0, "resistivity_times_mean_free_path_1e-16_ohm_m2": 18.7, "lowest_plasma_frequency_eV": 2.38, "highest_plasma_frequency_eV": 3.05, "resistivity_times_mean_free_path_along_best_axis_1e-16_ohm_m2": 14.5, "resistivity_times_mean_free_path_along_worst_axis_1e-16_ohm_m2": 21.8, "spin_polarisation_of_current_percent": 58}, "ground_state": {"method": "r²SCAN", "program": "dft", "energy_above_hull_meV_per_atom": 72, "magnetic_order": "ferrimagnetic"}, "notes_on_the_results": {"notes": ["The plasma frequency is 2.38 eV in the ab plane and 3.05 along c, with a root mean square of 2.62.", "The resistivity times λ is 21.8 × 10⁻¹⁶ Ω m² in the ab plane and 14.5 along c, with a harmonic mean of 18.7.", "The mean plasma frequency is 2.33 eV for the majority spin and 1.20 eV for the minority spin, which add in squares. In these sums the two spins have 0.21 and 0.62 states per eV and atom, with root-mean-square velocities of 3.53 and 1.06 × 10⁵ m/s. With one relaxation time, the current's spin polarisation is 58%, in favour of the majority spin."]}, "run_times": {"this_property": ["r²SCAN single point with band energies, 24 runs (19 atoms, 400 k-points, spin-polarised): from 24 s (bands at 50 k-points) to 3.3 min (bands at 224 k-points) on 16 vCPUs, summing to 37 min.", "BoltzTraP2, band interpolation and Boltzmann transport, 5 runs (19 atoms): from 5 s (22 bands, 50 irreducible k-points) to 37 s (23 bands, 2,128 irreducible k-points) on 4 vCPUs (AMD EPYC), summing to 64 s.", "Together these used 9.9 vCPU-hours."]}}